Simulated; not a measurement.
{"formula": "K2Dy2NpSe6", "space_group": "C2/m", "property": "Bader charges", "method": {"name": "r²SCAN+rVV10, with Bader's analysis of the density", "program": "Our DFT code (and our DFT code for the ground state's spin–orbit coupling)", "known_error": "In our tests on ten compounds of lanthanides with 4f in the core, our DFT code's charge on the lanthanide was 0.03 to 0.08 e higher than VASP's, and no other element's differed by more."}, "notes": ["A Bader charge is not an oxidation state: in a salt it's usually smaller, and in an alloy it also counts how the atoms share the space.", "Our own script averages the atoms' charges, and gives any maximum of the density on a bond between two like atoms of a non-metal or metalloid to those atoms.", "The values leave out spin–orbit coupling.", "The remaining notes are on the crystal's structure and ground state.", "Dy is calculated as trivalent, with its 4f electrons held in the core, so their moment and levels are left out. Its PAW file is pslibrary's, regenerated with an added f projector that was set by agreement with VASP.", "A partly filled 5f shell has several states in r²SCAN, and a calculation can end in one that is up to 0.1 eV per atom above the lowest, with another gap and another ranking of the magnetic orders.", "The ground state's moments on neptunium are the spins alone, without the orbital moments that spin–orbit coupling brings. The real moments on neptunium, and their order, may be quite different, or they may vanish.", "r²SCAN puts the filled 5f levels of neptunium too high and the empty ones too low, so the real gap may be much wider than r²SCAN's.", "With spin–orbit coupling a gap in r²SCAN+rVV10 is usually too narrow, so it needn't be nearer the real one than the gap without.", "r²SCAN+rVV10 can choose the wrong magnetic order, or give one to a crystal that really has none."], "structure": {"cell": {"a": 7.157, "b": 12.386, "c": 8.037, "beta": 107.44}, "sites": [["K", "4g", 0, 0.1683, 0], ["Dy", "4h", 0, 0.3334, 0.5], ["Np", "2c", 0, 0, 0.5], ["Se", "4i", 0.2613, 0, 0.2962], ["Se", "8j", 0.2338, 0.1651, 0.7041]], "relaxed_in": "r²SCAN+rVV10", "starting_structure": "a calculated one from the Alexandria database"}, "values": {"mean_charges_e": {"K": 0.82, "Dy": 1.89, "Np": 1.92, "Se": -1.22}, "mean_basin_volumes_Å3": {"K": 22.1, "Dy": 16.5, "Np": 20.2, "Se": 39.1}}, "ground_state": {"method": "r²SCAN+rVV10", "program": "Our DFT code, and our DFT code for spin–orbit coupling", "energy_above_hull_meV_per_atom": 22, "magnetic_order_without_4f_moments": "antiferromagnetic"}, "notes_on_the_results": {"notes": ["The basins leave out 2% of the cell, where the density is under 0.001 electrons per bohr³.", "The remaining notes are on the crystal's structure and ground state.", "The spins lie 7.2 Å or more apart and hardly couple, so they would be paramagnetic at all but the lowest temperatures.", "The earlier builds can't add it with PAW files that hold 4f electrons in the core. The runs started from the ground state's moments, but not from its filling of the f orbitals, and may have ended in another. The two runs' gaps are 1.36 eV with the coupling and 1.54 eV without it, and the gap that is given adds that change to the ground state's own. The run with the coupling was started afresh, and also from the state without it. The starts ended within 0.1 meV per atom of each other, and the first is given."]}, "run_times": {"this_property": ["Our DFT code, r²SCAN+rVV10 single point with Bader charges (22 atoms, 64 k-points, spin-polarised): 2.2 min on 16 vCPUs (Intel Xeon)."]}}